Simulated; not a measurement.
{"formula": "Nd3UO6Cl3", "space_group": "P6_3/m", "property": "lattice thermal conductivity", "of": {"temperature_K": 600}, "method": {"name": "the phonons' Boltzmann equation with three-phonon, four-phonon and isotope scattering, and wave-like tunnelling between branches, on forces from r²SCAN", "program": "Our DFT code, phono3py 4.13 and FourPhonon 1.3, with our own scripts for the force constants", "known_error": "In our test of r²SCAN near 300 K on 7 crystals with such strongly damped phonons, it was typically a factor of 1.4 from the measured value, and mostly too low."}, "notes": ["The crystal is taken as perfectly ordered, and any mixing of its elements on one kind of site, as in a solid solution, would usually lower the conductivity, and greatly if their masses differ widely.", "The conductivity is a mean over directions, for the perfect lattice as it is at 0 K, whether or not that survives to this temperature.", "The force constants were fitted to the forces in 54 randomly displaced supercells, with Born charges found by perturbation theory in our DFT code with r²SCAN.", "The strongest bonds set the cubic forces' share, which says little of a loosely held atom.", "The carriers' medians are weighted by the heat that each mode carries, and that of the free path needn't be the product of the other two. These medians follow whichever modes still carry the heat, so more scattering can raise them.", "The carriers' speed along a direction is only its part that way, and the figures that name no direction are of the mean.", "Branches are counted from the lowest at each wavevector.", "The phonons' mesh has 225 wavevectors, and a listed mode's share of the heat is that of all its equivalent wavevectors together. The modes nearest Γ also stand for the longer waves that the mesh misses, so their shares, and those of the lowest frequencies, depend on the mesh.", "Tunnelling between branches is in the conductivity, and is left out of the shares of the heat and of the medians.", "The 4f levels of Nd, which scatter phonons and hold heat in a real crystal, are left out.", "Wavevectors q are in the reciprocal axes of the conventional cell.", "The vibrations are calculated without spin–orbit coupling, which can shift them with such heavy atoms.", "Our tests of these vibrations against measurement had no crystal with a partly filled 4f shell in the core.", "The remaining notes are on the crystal's structure and ground state.", "Nd is calculated as trivalent, with its 4f electrons held in the core, so their moment and levels are left out. Its PAW file is pslibrary's, regenerated with an added f projector that was set by agreement with VASP.", "Where empty 5f levels set the gap, that in r²SCAN can be far narrower than a hybrid functional's, and we haven't tested it against measurement.", "With spin–orbit coupling a gap in r²SCAN is usually too narrow, so it needn't be nearer the real one than the gap without.", "The ground state's values with spin–orbit coupling are our DFT code's without it, plus the changes that VASP finds in r²SCAN, since our DFT code can't add it with our PAW files that hold 4f electrons in the core."], "caution": "Some of these results are doubtful; see the notes after them.", "structure": {"cell": {"a": 9.412, "c": 5.552}, "sites": [["Nd", "6h", 0.4047, 0.0905, 0.25], ["U", "2c", "1/3", "2/3", 0.25], ["O", "12i", 0.151, 0.5164, 0.006], ["Cl", "6h", 0.0587, 0.8104, 0.25]], "relaxed_in": "r²SCAN", "starting_structure": "a calculated one from the Materials Project"}, "values": {"conductivity_W_per_m_K": 1.0, "conductivity_by_axis_W_per_m_K": {"a": 0.77, "b": 0.77, "c": 1.6}, "isotopically_pure_conductivity_W_per_m_K": 1.1, "conductivity_in_100_nm_grains_W_per_m_K": 0.98, "conductivity_by_axis_within_one_100_nm_grain_W_per_m_K": {"a": 0.73, "b": 0.73, "c": 1.5}, "frequency_below_which_heat_is_carried_in_100_nm_grains_cm-1": {"50%": 54, "90%": 453}, "percent_of_heat_by_the_lowest_three_branches_in_100_nm_grains": 52, "lattice_thermal_diffusivity_mm2_per_s": 0.43, "isochoric_heat_capacity_MJ_per_m3_K": 2.42, "heat_carriers": {"median_free_path_nm": 4.7, "median_speed_km_per_s": 2.3, "median_lifetime_ps": 2.3, "percent_of_heat_capacity_that_carries_half_the_heat": 0.75}, "heat_carriers_along_the_best_direction": {"median_speed_km_per_s": 2.0, "median_lifetime_ps": 1.4, "percent_of_heat_capacity_that_carries_half_the_heat": 1.4}, "heat_carriers_along_the_worst_direction": {"median_speed_km_per_s": 1.5, "median_lifetime_ps": 3.0, "percent_of_heat_capacity_that_carries_half_the_heat": 0.2}, "frequency_below_which_heat_is_carried_cm-1": {"50%": 47, "90%": 441}, "percent_of_heat_by_frequency_cm-1": {"0 to 100": 67, "100 to 200": 8, "200 to 300": 5, "300 to 400": 5, "400 to 500": 9, "500 to 600": 5}, "percent_of_heat_by_branch": {"1": 16, "2": 21, "3": 20, "4": 1, "5": 5, "6": 2, "7 to 78": 35}, "modes_that_carry_the_most_heat": [{"branch": 3, "at": "q = (0, 0, 1/9)", "equivalent_wavevectors": 2, "frequency_cm-1": 36, "speed_km_per_s": 5.2, "lifetime_ps": 12, "percent_of_heat": 7.8}, {"branch": 3, "at": "q = (1/5, 0, 1/9)", "equivalent_wavevectors": 12, "frequency_cm-1": 47, "speed_km_per_s": 4.1, "lifetime_ps": 2.7, "percent_of_heat": 6.2}, {"branch": 2, "at": "q = (1/5, 0, 1/9)", "equivalent_wavevectors": 12, "frequency_cm-1": 30, "speed_km_per_s": 2.6, "lifetime_ps": 6.0, "percent_of_heat": 5.8}, {"branch": 2, "at": "q = (1/5, 0, 0)", "equivalent_wavevectors": 6, "frequency_cm-1": 21, "speed_km_per_s": 2.4, "lifetime_ps": 11, "percent_of_heat": 5.5}, {"branch": 3, "at": "q = (1/5, 0, 0)", "equivalent_wavevectors": 6, "frequency_cm-1": 36, "speed_km_per_s": 4.0, "lifetime_ps": 3.4, "percent_of_heat": 4.6}, {"branch": 1, "at": "q = (1/5, 0, 0)", "equivalent_wavevectors": 6, "frequency_cm-1": 19, "speed_km_per_s": 2.2, "lifetime_ps": 10, "percent_of_heat": 4.6}, {"branch": 1, "at": "q = (1/5, 0, 1/9)", "equivalent_wavevectors": 12, "frequency_cm-1": 25, "speed_km_per_s": 2.2, "lifetime_ps": 5.8, "percent_of_heat": 4.0}, {"branch": 1, "at": "q = (0, 0, 1/9)", "equivalent_wavevectors": 2, "frequency_cm-1": 17, "speed_km_per_s": 2.5, "lifetime_ps": 14, "percent_of_heat": 2.2}], "heat_capacity_weighted_anharmonic_linewidth_percent_of_frequency": 7.5, "cubic_forces_at_classical_thermal_displacements_percent_of_harmonic": 19, "four_phonon_percent_of_heat_carrying_phonons_scattering": 13, "tunnelling_percent_of_conductivity": 45}, "ground_state": {"method": "r²SCAN", "program": "our DFT code", "energy_above_hull_meV_per_atom": 0, "magnetic_order_without_4f_moments": "none"}, "notes_on_the_results": {"notes": ["The conductivity would be 9% higher without four-phonon scattering, and unchanged in the relaxation-time approximation.", "Our own correction for the longest sound waves, which phono3py's mesh samples poorly, gives 9% of the conductivity.", "The grains' walls are taken to scatter every phonon. The conductivity in grains includes 0.47 W/(m K) of tunnelling, which was calculated again with the walls' scattering added to the modes' widths. The values by axis within one grain include tunnelling.", "Tunnelling isn't calculated again for the mean values without four-phonon scattering and with one isotope of each element, but is held at 0.47 W/(m K).", "By the fitted force constants, the lowest optical mode at Γ is 72 cm⁻¹, moving the atoms mostly perpendicular to c, with 49% of its kinetic energy on Nd and 45% on U; and the lowest mode of the waves that double the cell, at M, is 38 cm⁻¹, moving the atoms mostly perpendicular to c, with 49% of its kinetic energy on Nd and 38% on U. Under 40 cm⁻¹ the fit can be off by tens of cm⁻¹, and can hide a weak instability. A mode can be low because its atoms are heavy, so these shares needn't show which atom is held most loosely.", "At 600 K its phonons are strongly damped. Heat then also shifts their frequencies, which is left out, and can change the value by a third or more.", "A separate calculation of its harmonic spectrum, by frozen waves, found no imaginary mode at its own wavevectors.", "The remaining notes are on the crystal's structure and ground state.", "The ground state's band edges weren't searched for again with spin–orbit coupling, so its gap with that may be too wide."]}, "run_times": {"this_property": ["Drawing of randomly displaced supercells: 3 s on 4 vCPUs (AMD EPYC).", "Our DFT code, r²SCAN single point, 58 runs: from 20 s (78 atoms, 6 k-points) to 80 s (130 atoms, 9 k-points) on 16 vCPUs, summing to 34 min.", "Our DFT code, r²SCAN DFPT permittivity and Born charges with their ground state (26 atoms, 45 k-points, 96-point k-mesh for the field's response in a reduced basis): 4.6 min on 16 vCPUs (AMD EPYC).", "phono3py and FourPhonon, phonon Boltzmann transport with three-phonon scattering and randomly sampled four-phonon processes, after a fit of force constants to given forces (26 atoms, 225 three-phonon q-points): 3.6 min on 16 vCPUs (AMD EPYC).", "Together these used 11 vCPU-hours."]}}